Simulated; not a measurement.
{"formula": "GaAl3P4", "space_group": "P-43m", "property": "a dopant's or impurity's charge states, levels and formation energy", "of": {"defect": "interstitial Ag"}, "series": ["Guests between the atoms in GaAl3P4 (P-43m)", "Ag between the atoms in different crystals"], "results": {"r²SCAN": {"method": {"name": "r²SCAN supercell at one k-point, searched from several starting structures in PBEsol, corrected for its size, and set against HSE06's band edges, with the energies of the states that are stable or nearly so from a larger supercell of 96 atoms", "program": "VASP 6.6.1 for the supercells and the alignment of the band edges, and our DFT code for the host's permittivities, gap in HSE06 and competing phases, with our own scripts for the search, the relaxations and the size correction", "known_error": "As it's run here, against 10 measured levels of interstitials (all in Si or Ge), this method was 0.08 eV off on average, or 7% of the gap (18% at worst), where guessing mid-gap is 27% off. Any that it didn't find in the gap (2) count as at its edge. That passed our mark. As it's run here, against 33 measured levels of 4d and 5d metals on a site (21 in Si or Ge), this method was 0.18 eV off on average, or 14% of the gap (35% at worst), and mostly too high, where guessing mid-gap is 26% off. Any that it didn't find in the gap (5) count as at its edge. That passed our mark. The tests of the method as it's run here weren't blind: the calculation, and our rules for which values count, were refined after results on those cases had been seen, though nothing was fitted to them. Formation energies were checked only for 8 interstitial 3d metals in Si, and were 0.43 eV (16%) from measured ones on average, and mostly too low.", "formation_energies": "They are VASP's, all lowered by 0.01 eV, which is our DFT code's difference from it on single points at a charge of +1, each with its own elements. That is because VASP's PAW files here are lighter."}, "values": {"host_band_gap_in_HSE06_eV": 2.31, "stable_charges": [1, -1], "transition_levels": [{"charges": "+1/-1", "above_valence_band_eV": 1.99, "below_conduction_band_eV": 0.31}], "formation_energy_with_fermi_level_at_valence_band_top_eV": {"+2": 1.88, "+1": 0.99, "-1": 4.97}, "formation_energy_with_fermi_level_in_mid_gap_eV": 2.15, "growth_for_these_energies": {"favours_the_defect": "most", "chemical_potentials_from_elements_at_0_K_eV": {"Ag": 0.0}, "in_equilibrium_with": ["elemental Ag"]}}, "bader_charges": {"method": "Bader's partition of r²SCAN's density in our DFT code, on VASP's structures and spins, in units of e. They are usually much smaller than formal charges.", "by_the_cell's_charge": {"+1": {"guest": -0.03, "nearest_neighbours": [{"element": "Al", "count": 6, "mean_charge": 2.2, "in_the_perfect_crystal": 2.21}, {"element": "P", "count": 4, "mean_charge": -1.78, "in_the_perfect_crystal": -1.89}]}, "−1": {"guest": 0.06, "nearest_neighbours": [{"element": "Ga", "count": 1, "mean_charge": 0.2, "in_the_perfect_crystal": 0.93}, {"element": "P", "count": 3, "mean_charge": -1.88, "in_the_perfect_crystal": -1.89}]}}}, "second_code": {"method": "Our DFT code repeated the stable states in r²SCAN as single points on VASP's structures and spins, with its own PAW files and its own energies of the elements. It then searched each for a lower electronic state, with the spin free and the atoms held. The structures, the band edges, any change in a larger supercell and any hydrogen-like estimate are taken from the first calculation, so those aren't checked.", "levels_above_valence_band": {"(+1/−1)": {"VASP_eV": 1.99, "dft_eV": 2.0, "difference_as_percent_of_the_gap": 0.3}}, "formation_energy_from_the_elements_in_mid_gap": {"VASP_eV": 2.15, "dft_eV": 2.15, "difference_as_percent": -0.4}, "search_by_charge": {"+1": "It found no state more than 0.05 eV lower.", "−1": "It found no state more than 0.05 eV lower."}}}, "HSE06": {"method": {"name": "HSE06 supercell at one k-point, with the atoms relaxed from where r²SCAN left them after a search in PBEsol, and corrected for its size, with r²SCAN's changes of energy in a larger supercell of 96 atoms", "program": "Our DFT code, after the semilocal runs in VASP 6.6.1, with our own scripts for the search, the relaxations and the size correction", "known_error": "As it's run here, against 9 measured levels of interstitials (all in Si or Ge), this method was 0.13 eV off on average, or 12% of the gap (28% at worst), where guessing mid-gap is 26% off. Any that it didn't find in the gap (2) count as at its edge. That missed our pass mark, since it lacked over a fifth of the levels. It gave no value for 1 more. As it's run here, against 33 measured levels of 4d and 5d metals on a site (21 in Si or Ge), this method was 0.12 eV off on average, or 10% of the gap (32% at worst), and mostly too high, where guessing mid-gap is 26% off. Any that it didn't find in the gap (6) count as at its edge. That passed our mark. The tests of the method as it's run here weren't blind: the calculation, and our rules for which values count, were refined after results on those cases had been seen, though nothing was fitted to them."}, "values": {"host_band_gap_eV": 2.31, "stable_charges": [1, -1], "transition_levels": [{"charges": "+1/-1", "above_valence_band_eV": 2.01, "below_conduction_band_eV": 0.29}]}}, "DD-RSH-CAM": {"method": {"name": "DD-RSH-CAM supercell at one k-point, with the atoms relaxed from where r²SCAN left them after a search in PBEsol, and corrected for its size, with r²SCAN's changes of energy in a larger supercell of 96 atoms", "program": "Our DFT code, after the semilocal runs in VASP 6.6.1, with our own scripts for the search, the relaxations and the size correction", "known_error": "As it's run here, against 9 measured levels of interstitials (all in Si or Ge), this method was 0.23 eV off on average, or 20% of the gap (54% at worst), and mostly too high, where guessing mid-gap is 26% off. Any that it didn't find in the gap (2) count as at its edge. That missed our pass mark, since it lacked over a fifth of the levels. It gave no value for 1 more. As it's run here, against 31 measured levels of 4d and 5d metals on a site (21 in Si or Ge), this method was 0.17 eV off on average, or 13% of the gap (32% at worst), and mostly too high, where guessing mid-gap is 25% off. Any that it didn't find in the gap (6) count as at its edge. That passed our mark. It gave no value for 2 more. The tests of the method as it's run here weren't blind: the calculation, and our rules for which values count, were refined after results on those cases had been seen, though nothing was fitted to them."}, "values": {"host_band_gap_eV": 2.46, "stable_charges": [1, -1], "transition_levels": [{"charges": "+1/-1", "above_valence_band_eV": 2.14, "below_conduction_band_eV": 0.32}]}}}, "agreement": "The functionals r²SCAN, HSE06 and DD-RSH-CAM agree that this defect can turn positive (a donor level) or negative (an acceptor level), and that it is stable at a charge of +1 and −1. A level counts here however deep it is, and needn't dope the crystal. The one level that can be compared is (+1/−1): r²SCAN, HSE06 and DD-RSH-CAM put it 86%, 87% and 87% of the way up their gaps, and differ by 1% of the gap. These results aren't independent: the hybrids start from r²SCAN's structures and spins, or from each other's, and try no other charge, and r²SCAN takes HSE06's band edges.", "formation_energy_from_the_elements_in_mid_gap": {"about": "The guest comes from its element at 0 K, and any atom that it replaces returns to its own, so no compound limits their chemical potentials. The Fermi level is in the middle of HSE06's gap, and each method has its own lowest charge there. The elements have r²SCAN's structures and magnetic orders in each method, but for weak moments and moves worth under 0.05 eV, and any change that r²SCAN found in a larger supercell is added in each. Unless it's noted otherwise, the r²SCAN and rev-vdW-DF2 values are VASP's, shifted by our DFT code's difference from it on single points in r²SCAN. The HSE06 value comes from the same code and supercells as its levels, with no dispersion forces. The rev-vdW-DF2 value comes from single points in VASP on r²SCAN's structures and spins, at each charge within 0.5 eV of the lowest in r²SCAN. HSE06's and rev-vdW-DF2's formation energies haven't been checked against measurements.", "r²SCAN": {"program": "VASP, shifted towards our DFT code", "charge": 1, "energy_eV": 2.15}, "HSE06": {"program": "our DFT code", "charge": 1, "energy_eV": 2.08, "by_charge_with_fermi_level_at_valence_band_top_eV": {"+1": 0.92, "−1": 4.95}}, "rev-vdW-DF2": {"program": "VASP, shifted towards our DFT code", "charge": 1, "energy_eV": 2.11}, "agreement": {"on_the_sign": "they agree", "spread_eV": 0.07, "spread_as_percent_of_the_mean_size": 3}}, "explaining_quantities": {"about": "These are for the first supercell, and the charges that came out stable, except those whose energy is only an estimate. Each functional relaxes from the last one's structure, and stops once it's predicted to gain under 8 meV more (16 in r²SCAN, after its first step), so distances may be a few hundredths of an Å off its own minimum, or still the last one's. One k-point can split bonds that should be equal, by as much as 6% for a soft centre in a narrow gap, and so a splitting of that size doesn't show a real distortion. A guest's move off its site may be false too. Orbitals are Kohn–Sham ones at the supercell's one k-point, which misses the band edges, and count from that functional's own valence-band top with no correction for the cell's charge, so they aren't transition levels. The nearest atoms needn't all be bonded.", "host_band_edges_on_r²SCAN's_structure_with_the_mean_potentials_aligned": {"r²SCAN": {"valence_band_top_eV": 0.0, "conduction_band_bottom_eV": 1.94}, "HSE06": {"valence_band_top_eV": -0.29, "conduction_band_bottom_eV": 2.02}}, "host_static_permittivity_in_r²SCAN_principal_values": [10.0, 10.0, 10.0], "r²SCAN": {"moments_and_shares": "within VASP's atomic spheres", "by_charge": {"+1": {"no_atom_moved_in_this_functional": true, "nearest_atoms_Å": {"P": [2.48, 2.48, 2.5, 2.5], "Al": [2.78, 2.79, 2.79, 2.8, 2.81, 2.83]}, "largest_move_of_a_host_atom_Å": 0.14, "the_cell's_moment_μB": 0, "highest_filled_orbital": {"eV": -0.45, "percent_on_the_guest": 7}, "lowest_empty_orbital": {"eV": 2.09, "percent_on_the_guest": 20}}, "-1": {"nearest_atoms_Å": {"P": [2.33, 2.59, 2.59], "Ga": [2.45]}, "largest_move_of_a_host_atom_Å": 1.81, "the_cell's_moment_μB": 0, "highest_filled_orbital": {"eV": 0.92, "percent_on_the_guest": 4}, "lowest_empty_orbital": {"eV": 2.36, "percent_on_the_guest": 3}}}}, "HSE06": {"moments_and_shares": "Hirshfeld's and Voronoi's, in our DFT code", "by_charge": {"+1": {"nearest_atoms_Å": {"P": [2.47, 2.48, 2.49, 2.49], "Al": [2.79, 2.8, 2.8, 2.82, 2.82, 2.83]}, "largest_move_of_a_host_atom_Å": 0.14, "the_cell's_moment_μB": 0, "highest_filled_orbital": {"eV": -0.49, "percent_on_the_guest": 3}, "lowest_empty_orbital": {"eV": 2.54, "percent_on_the_guest": 7}}, "-1": {"nearest_atoms_Å": {"P": [2.33, 2.59, 2.6], "Ga": [2.46]}, "largest_move_of_a_host_atom_Å": 1.79, "the_cell's_moment_μB": 0, "highest_filled_orbital": {"eV": 1.04, "percent_on_the_guest": 2}, "lowest_empty_orbital": {"eV": 2.75, "percent_on_the_guest": 2}}}}, "DD-RSH-CAM": {"moments_and_shares": "Hirshfeld's and Voronoi's, in our DFT code", "by_charge": {"+1": {"nearest_atoms_Å": {"P": [2.48, 2.48, 2.49, 2.49], "Al": [2.8, 2.8, 2.8, 2.82, 2.82, 2.83]}, "largest_move_of_a_host_atom_Å": 0.14, "the_cell's_moment_μB": 0, "highest_filled_orbital": {"eV": -0.5, "percent_on_the_guest": 2}, "lowest_empty_orbital": {"eV": 2.74, "percent_on_the_guest": 6}}, "-1": {"nearest_atoms_Å": {"P": [2.34, 2.61, 2.62], "Ga": [2.47]}, "largest_move_of_a_host_atom_Å": 1.79, "the_cell's_moment_μB": 0, "highest_filled_orbital": {"eV": 1.11, "percent_on_the_guest": 2}, "lowest_empty_orbital": {"eV": 2.92, "percent_on_the_guest": 2}}}}}, "structure": {"host": {"relaxed_in": "r²SCAN", "relaxed_by": "our DFT code", "cell": {"a": 5.473}, "sites": [["Ga", "1a", 0, 0, 0], ["Al", "3c", 0, 0.5, 0.5], ["P", "4e", 0.2502, 0.2502, 0.2502]], "starting_structure": "an ordered model of a disordered alloy, made by putting other elements into a structure from the Materials Project or the Crystallography Open Database and relaxing it with the learned potential PET-OMat"}, "defect_in_r²SCAN": {"supercell_vectors_Å": [[-5.473, -5.473, 5.473], [-5.473, 5.473, 5.473], [-5.473, 0.0, -10.945]], "the_16_nearest_atoms_from_the_guest_by_charge_Å": {"+1": [["P", 1.42, -1.43, 1.44], ["P", 1.41, 1.45, -1.45], ["P", -1.47, 1.44, 1.42], ["P", -1.46, -1.42, -1.44], ["Al", 2.78, 0.02, 0.0], ["Al", -0.03, -2.79, 0.0], ["Al", -0.02, 0.02, 2.79], ["Al", -0.03, 2.8, -0.01], ["Al", -0.04, 0.02, -2.8], ["Al", -2.83, 0.02, -0.02], ["P", 4.1, -1.36, -1.36], ["P", 4.09, 1.39, 1.38], ["P", 1.34, -1.36, -4.12], ["P", 1.35, 4.12, 1.37], ["P", 1.36, 1.39, 4.11], ["P", 1.34, -4.12, -1.37]], "-1": [["P", 1.65, -1.15, -1.16], ["Ga", -1.04, 1.58, 1.57], ["P", -1.45, -0.95, 1.92], ["P", -1.45, 1.94, -0.93], ["P", 1.38, 1.94, 1.93], ["Al", -0.02, -2.28, -2.3], ["Al", -2.78, 0.51, -2.24], ["Al", -2.78, -2.25, 0.51], ["Al", 2.76, 0.53, -2.28], ["Al", 2.77, -2.28, 0.51], ["P", -1.4, -3.58, -0.89], ["Al", -0.03, 3.26, -2.23], ["Al", -0.04, -2.25, 3.25], ["P", -1.41, -0.86, -3.6], ["Al", 2.69, 0.52, 3.25], ["Al", 2.69, 3.26, 0.51]]}}}, "notes": {"on all the methods": ["Charges from +3 to −1 were calculated, in a supercell of 48 atoms whose images lie 9.5 Å apart. There, at one mean-value k-point, away from Γ, VASP relaxed 98 defect structures with PBEsol, and then, with r²SCAN, the best at each charge that the defect held. A relaxation stops, often at its first step in the second functional, once it is predicted to gain under 4 meV more in the first or 8 meV in the second (16 after its first step), and that gain is counted. One that runs out of steps may have up to 50 meV left. The size correction (after Kumagai and Oba) uses a static permittivity of 10.0. Of the structures in PBEsol, 64 began from random places, at charges of +1, 0 and −1, and ten of these came to no usable end. An earlier best structure at each such charge was also relaxed further in PBEsol, towards a tolerance of 0.2 meV. Where PBEsol left other forms near the best there, the lowest few were relaxed in r²SCAN too. Last, six in PBEsol began from the best structure of a nearby charge. That stage, with its finds carried to nearby charges, lowered the first supercell's own state by 0.81 eV at −1. Since the first supercell's size can decide between close structures, one more of them, at a charge of −1, was relaxed in r²SCAN in a larger one too. No clearly lower state came of that.", "Only its likeliest places and some random ones were calculated, so a lower one may have been missed.", "A guest that takes a host atom's site, and leaves that atom between the others, can count as this defect too, but the search often misses such forms. The values aren't compared with those of the two as separate defects, which may cost less.", "Only the nearest neighbours are listed, so longer bonds may be left out.", "Every value leaves out spin–orbit coupling, which in r²SCAN narrows the host's gap by 0.02 eV (1%).", "The host was relaxed with its symmetry kept. On a coarser k-mesh that both codes took, VASP's gap with the supercell's PAW files differs from our DFT code's in HSE06 by +0.003 eV (+0.1%), and in DD-RSH-CAM by +0.009 eV (+0.4%).", "DD-RSH-CAM's share of exact exchange comes from the electronic permittivity in r²SCAN, and wasn't made self-consistent. Fitted to the screening in the random-phase approximation on r²SCAN's bands, its inverse range is 1.24 Å⁻¹.", "The search can still miss a lower structure. In 91 settled defects of a random sample, twelve further random starting structures at each charge that they held lowered the least energy at some Fermi level by over 0.1 eV in 11, in r²SCAN's first supercell. The median of those falls was 0.4 eV (17% of the gap), and the largest 1.9 eV. Counting unstable charges too, 27 of 424 states fell by over 0.1 eV. This record's search had one more round than was tested there, and how often that still misses a structure wasn't measured.", "To scale any error here, 0.1 eV is 4.3% of this crystal's gap in HSE06. The tests and other runs of ours that the methods' notes cite mostly used earlier builds of the programs."], "on r²SCAN": ["Aligned by the mean electrostatic potential, HSE06's valence-band top lies 0.29 eV below r²SCAN's, and its conduction-band bottom 0.08 eV above r²SCAN's, whose gap is 1.94 eV with the supercell's settings. Unless it is said below, a deep level stays put while those edges move, so its depth changes by that edge's shift.", "With r²SCAN, VASP also relaxed the states that are stable or nearly so in a larger supercell, of 96 atoms whose images lie 13.4 Å apart, and corrected them likewise. That changed their energies by −0.01 eV at +1, −0.03 eV at 0 and −0.07 eV at −1. The results include those changes, while the structures are the first cell's. Any other charge takes the change of the nearest one that was repeated. Counting from the valence-band top, the first cell alone gave (+1/−1) at 2.02 eV.", "The level (+1/−1) takes more than one electron at once (negative U), and there the charge 0 lies 0.17 eV higher by a hydrogen-like estimate.", "At a charge of +1, it has 4 P at 2.49 Å and 6 Al at 2.78 to 2.83 Å. At a charge of −1, it has 3 P at 2.33 to 2.59 Å and 1 Ga at 2.45 Å, and one Ga atom has moved 1.8 Å away from it.", "Where Ag has a partly filled d or f shell, its levels are less sure, since r²SCAN misplaces such a shell.", "With the Fermi level at the valence-band top, the formation energy is 2.85 eV at a charge of +3. By these runs that charge is never stable, and in a larger cell the defect may not keep it.", "At a charge of +2, where it isn't stable, the last carriers may be the band's own, which only so small a cell holds near the defect.", "The chemical potentials rest on energies at 0 K in r²SCAN, by our DFT code, of the elements, the host and any competing phases, each relaxed within its symmetry and searched for lower magnetic states in small cells. Those phases were picked from lists of known and predicted crystals by earlier calculations and learned potentials' estimates, so one may have been missed. Unmeasured cells that seem to be only the host with a little of the guest weren't counted."], "on HSE06": ["Our DFT code then relaxed the perfect cell and five of the defect's structures in HSE06, on the same lattice. The perfect cell's atoms hardly moved. The valence-band top and the gap of 2.31 eV are HSE06's by our DFT code for the crystal's own cell, whose atoms were relaxed likewise, but on a k-mesh and with its symmetry kept. That hardly changed the gap.", "At each structure's end our DFT code searched for a lower electronic state, with the net spin free. The atoms were held in that search, so it can miss a state that is lower only once they have moved. For the states that count it found none more than 0.03 eV lower.", "With r²SCAN, VASP also relaxed the states that are stable or nearly so in a larger supercell, of 96 atoms whose images lie 13.4 Å apart, and corrected them likewise. That changed their energies by −0.01 eV at +1, −0.03 eV at 0 and −0.07 eV at −1. HSE06 wasn't run in that cell, and its energies at those charges are given the same changes. Any other charge takes the change of the nearest one that was repeated.", "As the Fermi level rises through the gap, the defect's charge goes from +1 to −1. (+1/−1) lies 2.01 eV above the valence-band top and 0.29 eV below the conduction-band bottom. It takes more than one electron at once (negative U), and there the charge 0 lies 0.14 eV higher by a hydrogen-like estimate.", "Counting from the valence-band top, the study from r²SCAN's energies, in the same gap, has (+1/−1) at 1.99 eV.", "At a charge of +1, it has 4 P at 2.48 Å and 6 Al at 2.79 to 2.83 Å. At a charge of −1, it has 3 P at 2.33 to 2.60 Å and 1 Ga at 2.46 Å, and one Ga atom has moved 1.8 Å away from it.", "The defect's own relaxation in HSE06 gained 0.01 eV at +3, 0.01 eV at +2, 0.01 eV at +1, 0.00 eV at 0 and 0.01 eV at −1.", "Where Ag has a partly filled d or f shell, its levels are less sure, since its starting structures and spins come from semilocal functionals, and a hybrid too can misplace such a shell."], "on DD-RSH-CAM": ["Our DFT code then relaxed the perfect cell and five of the defect's structures in DD-RSH-CAM, on the same lattice. The perfect cell's atoms moved by up to 0.01 Å, which gained 0.01 eV, and the defect's structures were given the same moves beforehand. The valence-band top and the gap of 2.46 eV are DD-RSH-CAM's by our DFT code for the crystal's own cell, whose atoms were relaxed likewise, but on a k-mesh and with its symmetry kept. That widened the gap by 0.01 eV. DD-RSH-CAM's share of exact exchange falls from 100% at short range to 13% at long range, which is the inverse of the crystal's electronic permittivity, and is half way between at 0.4 Å.", "At each structure's end our DFT code searched for a lower electronic state, with the net spin free. The atoms were held in that search, so it can miss a state that is lower only once they have moved. For the states that count it found none more than 0.03 eV lower.", "With r²SCAN, VASP also relaxed the states that are stable or nearly so in a larger supercell, of 96 atoms whose images lie 13.4 Å apart, and corrected them likewise. That changed their energies by −0.01 eV at +1, −0.03 eV at 0 and −0.07 eV at −1. DD-RSH-CAM wasn't run in that cell, and its energies at those charges are given the same changes. Any other charge takes the change of the nearest one that was repeated.", "As the Fermi level rises through the gap, the defect's charge goes from +1 to −1. (+1/−1) lies 2.14 eV above the valence-band top and 0.32 eV below the conduction-band bottom. It takes more than one electron at once (negative U), and there the charge 0 lies 0.17 eV higher by a hydrogen-like estimate.", "Counting from the valence-band top, the study from r²SCAN's energies, in HSE06's gap of 2.3 eV, has (+1/−1) at 1.99 eV. That puts (+1/−1) 0.32 eV below HSE06's conduction-band bottom.", "At a charge of +1, it has 4 P at 2.49 Å and 6 Al at 2.80 to 2.83 Å. At a charge of −1, it has 3 P at 2.34 to 2.62 Å and 1 Ga at 2.47 Å, and one Ga atom has moved 1.8 Å away from it.", "The defect's own relaxation in DD-RSH-CAM gained 0.01 eV at +3, 0.01 eV at +2, 0.01 eV at +1, 0.01 eV at 0 and 0.02 eV at −1.", "Where Ag has a partly filled d or f shell, its levels are less sure, since its starting structures and spins come from semilocal functionals, and a hybrid too can misplace such a shell."]}, "run_times": ["HSE06 single point, with a search for lower states, in our DFT code (48 atoms): 214 s on 8 vCPUs (Intel Xeon).", "HSE06 relaxation, with a search for lower states, in our DFT code, 6 runs (48 to 49 atoms): 49 to 419 s each on 8 vCPUs (AMD EPYC, Intel Xeon).", "HSE06 band edges of the host in our DFT code, 2 runs (8 atoms): 7 to 10 s each on 16 vCPUs (AMD EPYC, Intel Xeon).", "HSE06 relaxation of the host's own cell in our DFT code (8 atoms): 13 s on 8 vCPUs (AMD EPYC).", "DD-RSH-CAM single point, with a search for lower states, in our DFT code (48 atoms): 113 s on 8 vCPUs (AMD EPYC).", "DD-RSH-CAM relaxation, with a search for lower states, in our DFT code, 6 runs (48 to 49 atoms): 48 to 636 s each on 8 vCPUs (AMD EPYC, Intel Xeon).", "DD-RSH-CAM band edges of the host in our DFT code, 2 runs (8 atoms): 14 to 15 s each on 16 vCPUs (Intel Xeon).", "DD-RSH-CAM relaxation of the host's own cell in our DFT code (8 atoms): 17 s on 8 vCPUs (AMD EPYC).", "HSE06 single point of a reference in our DFT code (1 atoms): 9 s on 8 vCPUs (AMD EPYC).", "r²SCAN single point, with a search for lower states, in our DFT code, 3 runs (48 to 49 atoms): 25 to 71 s each on 8 vCPUs (AMD EPYC, Intel Xeon).", "r²SCAN single point of a reference in our DFT code (1 atoms): 5 s on 8 vCPUs (AMD EPYC)."]}